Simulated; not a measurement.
{"formula": "K3Ce3US8", "space_group": "R-3m", "property": "relaxed structure and formation energy", "method": {"name": "r²SCAN+rVV10", "program": "dft", "known_error": "On compounds of Pa to Cm in our tests, with or without rVV10, it missed over 50 measured formation enthalpies by 0.07 to 0.08 eV per atom and 147 volumes by 2.2% on average. Its competing phases and elements may have used any of our builds. Put on one zero, their energies agreed within 0.13 meV per atom in nine of ten, but about one magnetic run in fifty ended in another state."}, "notes": ["A learned potential took the relaxation's first steps, and DFT finished it. No distortion of lower symmetry was looked for, except any that an order of spins or orbitals brings, so the crystal may be unstable against one.", "The values with spin–orbit coupling rest on a further run, with no atom moved and the spins started along c. All the others leave it out. With Pa to Cm we haven't tested the coupling's effect on the formation energy against measurement, and it can differ much between functionals and between programs.", "The hull is built from a list of measured and predicted phases of these elements, in the same method. Most of those were relaxed by a learned potential and then loosely by DFT, which in a few left the potential's cell as it was.", "In our tests the cohesive energies of Th to Cm missed by up to 1 eV per atom.", "A label such as S1 counts that element's sites, in the structure's order.", "The formation energy is relative to bcc K, fcc Ce, α-U and orthorhombic S₈.", "Our list of phases has no other structure of this formula, so none was compared.", "r²SCAN leaves the 4f electron of trivalent Ce at the Fermi level, which can make an insulator a metal. A partly filled 4f shell has several states in r²SCAN, and a calculation can end in one that is up to 0.1 eV per atom above the lowest.", "A partly filled 5f shell has several states in r²SCAN, and a calculation can end in one that is up to 0.1 eV per atom above the lowest, with another gap and another ranking of the magnetic orders.", "The moments on uranium are the spins alone, without the orbital moment, which opposes the spin and is usually as large or larger. The real moments on uranium, and their order, may be quite different, or they may vanish.", "Uranium has no stable isotope, so this crystal is radioactive.", "r²SCAN+rVV10 can choose the wrong magnetic order, or give one to a crystal that really has none.", "The moment on Ce is the spin alone, without the orbital moment, which opposes the spin and is usually larger."], "caution": "Some of these results are doubtful; see the notes after them.", "values": {"formation_energy_eV_per_atom": -2.057, "energy_above_hull_meV_per_atom": 31, "cohesive_energy_eV_per_atom": 5.15, "band_gap_eV": 0.31, "gap_is_direct": true, "least_direct_gap_eV": 0.31, "density_g_per_cm3": 3.87, "volume_Å3_per_atom": 29.49, "magnetic_order": "ferromagnetic", "kind_of_order_is_decided_in_this_method": false, "net_moment_μB_per_formula_unit": 5.0, "formation_energy_with_spin_orbit_eV_per_atom": -2.061, "band_gap_with_spin_orbit_eV": 0.31, "dimensions_of_bonding": 3, "is_polar": false, "nearest_neighbours_Å": {"U–S": 2.73, "Ce–S": 2.86, "K–S": 3.21}, "neighbours": {"K": "6 S (2 at 3.21 and 4 at 3.22 Å) [KS₆ octahedron, angles 77 to 103°]", "Ce": "6 S (2 at 2.86 and 4 at 2.87 Å) [CeS₆ octahedron, angles 81 to 99°]", "U": "6 S at 2.73 Å [US₆ octahedron, angles 86 to 94°]", "S1": "3 Ce at 2.86 Å and 3 K at 3.21 Å", "S2": "1 U at 2.73 Å, 2 Ce at 2.87 Å and 2 K at 3.22 Å"}, "lowest_mixture_of_other_formulas": [{"formula": "KCeS2", "space_group": "R-3m", "share_of_atoms": 0.533, "formation_energy_eV_per_atom": -2.144, "structure_is_from": "the Materials Project"}, {"formula": "Ce2US5", "space_group": "Pnma", "share_of_atoms": 0.267, "formation_energy_eV_per_atom": -2.235, "structure_is_from": "the Materials Project"}, {"formula": "K2US3", "space_group": "C2/m", "share_of_atoms": 0.2, "formation_energy_eV_per_atom": -1.746, "structure_is_by_analogy": true}], "energy_above_that_mixture_meV_per_atom": 31}, "structure": {"cell": {"a": 8.364, "c": 21.903}, "sites": [["K", "9d", 0.5, 0, 0.5], ["Ce", "9e", 0.5, 0, 0], ["U", "3a", 0, 0, 0], ["S", "6c", 0, 0, 0.2635], ["S", "18h", 0.1594, 0.8406, 0.0667]], "relaxed_in": "r²SCAN+rVV10", "before_relaxation": {"source": "a calculated one from the Alexandria database", "space_group": "R-3m", "cell": {"a": 8.306, "c": 22.379}, "sites": [["K", "9d", 0.5, 0, 0.5], ["Ce", "9e", 0.5, 0, 0], ["U", "3a", 0, 0, 0], ["S", "6c", 0, 0, 0.2648], ["S", "18h", 0.1608, 0.8392, 0.065]]}}, "notes_on_the_results": {"notes": ["Through its 6 S, Ce shares edges with 4 Ce and 2 U. Through its 6 S, U shares edges with 6 Ce. That count leaves out K.", "The magnetic order is undecided, since the lowest states are too close to rank with confidence.", "The band gap is direct, at a point near k = (0.26, 0.47, 0.47). Both edges of the gap belong to the majority spin. The valence bands are as high at the zone-boundary point k = (0, 0.5, 1), to within 0.01 eV. r²SCAN puts the filled 5f levels of uranium too high and the empty ones too low, so the real gap may be much wider than r²SCAN's. Here k is in the reciprocal axes of the conventional cell.", "Spin–orbit coupling changes the gap by at most a third, and on average narrows the direct gaps by under a third of the least one, so the bands are taken not to be inverted by it."]}, "run_times": {"relaxation_and_ground_state": ["The learned potential PET-OMat, first guess at the structure, which DFT may not use (15 atoms): 12 s on 4 vCPUs (Intel Xeon).", "r²SCAN+rVV10 single point (15 atoms, 25 k-points, spin-polarised): 3.6 min on 4 vCPUs (Intel Xeon).", "r²SCAN+rVV10 single point, 23 runs (spin-polarised): from 61 s (15 atoms, 108 k-points, light settings) to 11 min (15 atoms, 108 k-points) on 16 vCPUs (Intel Xeon), summing to 73 min.", "r²SCAN+rVV10 relaxation, 10 runs (spin-polarised): from 3.1 min (30 atoms, 49 k-points, 2 steps) to 20 min (15 atoms, 48 k-points, 8 steps) on 16 vCPUs (Intel Xeon), summing to 86 min.", "r²SCAN+rVV10 relaxation, 2 runs (15 atoms, spin-polarised): 11 min (100 k-points, 5 steps) and 14 min (96 k-points, 4 steps) on 32 vCPUs (Intel Xeon).", "r²SCAN+rVV10 single point (15 atoms, 108 k-points, light settings): 20 s on 4 vCPUs (Intel Xeon).", "r²SCAN+rVV10 single point, with its SCF unconverged (15 atoms, 3×3×3 k-mesh, spin-polarised, light settings): 4.3 min on 4 vCPUs (Intel Xeon).", "r²SCAN+rVV10 relaxation, with its SCF unconverged, 6 runs (15 atoms, spin-polarised): from 1.8 min (108 k-points) to 3.9 min (100 k-points) on 16 vCPUs (Intel Xeon), summing to 16 min.", "r²SCAN+rVV10 single point, stopped by an error (15 atoms, 30 k-points, spin-polarised, light settings): 87 s on 16 vCPUs (Intel Xeon).", "r²SCAN+rVV10 single point with band energies, 2 runs (15 atoms, 96 k-points, spin-polarised): 99 s (bands at 48 k-points) and 2.5 min (bands at 104 k-points) on 16 vCPUs (Intel Xeon).", "r²SCAN+rVV10 single point with band energies (15 atoms, 3×3×3 k-mesh, bands at 15 k-points, spin-polarised): 3.3 min on 16 vCPUs (Intel Xeon).", "r²SCAN+rVV10+SOC single point with band energies, 2 runs (15 atoms, 3×3×3 k-mesh): 12 min (bands at 15 k-points) and 13 min (with a search for the band edges over many further k-points) on 16 vCPUs.", "Together these used 70 vCPU-hours."]}}